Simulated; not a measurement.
{"formula": "V3Au2", "space_group": "I4/mmm", "property": "surface energy and work function", "of": {"face": "(1 0 3)", "termination": "half a plane of V, with V at 0.64 Å and Au at 1.15 Å beneath it as cut"}, "method": {"name": "r²SCAN on a slab", "program": "dft", "known_error": "In our r²SCAN tests on four faces of Fe and Ni, work functions were 0.25 to 1.0 eV too low, and Fe's mean surface energy matched measurement; other magnets' are untested."}, "notes": ["The slab was started in the crystal's magnetic order, and no other was tried at the face.", "The surface stress is rough: in our test on one face of a metal, it went from 0.8 to 1.9 N/m with the mesh and the thickness.", "The moments are sizes, for each element's outermost atoms, however deep those lie. Each is within a sphere whose radius is about 0.4 of its atom's shortest bond, so a change in that bond at the face changes the value by that alone.", "The cut leaves half of one plane on each side, and a face that ends in a whole plane can have very different values.", "The slab is bare and stoichiometric. A learned potential (PET-OMat) chose its cut and starting positions, from which r²SCAN relaxed it. A reconstruction may have been missed, and no other thickness was tried.", "The values leave out spin–orbit coupling.", "The remaining notes are on the crystal's structure and ground state.", "r²SCAN can give a metal moments that are too large, or that the real one lacks, and can choose the wrong order."], "values": {"surface_energy_J_per_m2": 1.77, "work_function_eV": 4.05, "tensile_surface_stress_averaged_over_directions_N_per_m": 1.9, "outer_atoms_move_out_from_slab_middle_A": {"V": -0.29}, "moment_within_spheres_of_topmost_atoms_μB": {"V": 1.57}, "their_moment_within_spheres_in_the_crystal_μB": {"V": 0.0}}, "structure": {"cell": {"a": 3.114, "c": 15.664}, "sites": [["V", "2a", 0, 0, 0], ["V", "4e", 0, 0, 0.4126], ["Au", "4e", 0, 0, 0.1897]], "relaxed_in": "r²SCAN", "starting_structure": "a calculated one from the Open Quantum Materials Database", "slab": {"atoms": 80, "thickness_A": 10.7, "surface_cell": {"a": 6.23, "b": 18.5, "gamma": 80.3}}}, "ground_state": {"method": "r²SCAN", "program": "dft", "energy_above_hull_meV_per_atom": 16, "magnetic_order": "antiferromagnetic"}, "notes_on_the_results": {"notes": ["The cut breaks 24.7 V–V (2.59 to 3.11 Å), 17.6 V–Au (2.72 to 2.97 Å) and 14.1 Au–Au (2.90 to 3.11 Å) bonds per nm², for the two new faces together.", "Another cut of this face gives 1.8 J/m², as the mean of its two sides."]}, "run_times": {"this_property": ["The learned potential PET-OMat, first guess at the structure, which DFT may not use (10 atoms): 9 s on 4 vCPUs (AMD EPYC).", "The learned potential PET-OMat, screening and relaxations of candidate slabs, 3 runs (at most 96 atoms): from 72 s (1 face) to 3.0 min (14 faces) on 16 vCPUs (AMD EPYC), summing to 5.4 min.", "r²SCAN relaxation in a fixed cell, 5 runs (spin-polarised, cell with vacuum): from 88 s (20 atoms, 81 k-points, 5 steps) to 27 min (80 atoms, 18 k-points, 6 steps) on 16 vCPUs (Intel Xeon), summing to 72 min.", "r²SCAN single point, 10 runs (spin-polarised): from 58 s (20 atoms, 169 k-points, cell with vacuum) to 19 min (80 atoms, 36 k-points, cell with vacuum) on 16 vCPUs (Intel Xeon), summing to 64 min.", "Together these used 38 vCPU-hours.", "These runs were for 5 cuts of its faces together."]}}